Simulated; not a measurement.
{"title": "HF breaking the Si–Si back bond of (*GeH)(*Si)₂SiF, on Si₀.₅Ge₀.₅(100)-(2×1), with one H on each dimer atom, at site 6", "sort": "cleavage of a back bond", "process": "chemical etching, by neutral molecules or atoms in a vacuum, with no ions, light or solvent", "equation": "(*GeH)(*Si)₂SiF + HF(g) → (*GeH)(*Si)SiF₂ + *SiH", "notation": "A star marks an atom that is bound to the rest of the solid, a dot a dangling bond, and (g) one molecule or atom in the gas.", "surface": "Si₀.₅Ge₀.₅(100)-(2×1), with one H on each dimer atom. On the reacting Si atom, F took the place of H.", "molecules": ["HF, hydrogen fluoride"], "series": [{"series": "A molecule breaks one of a surface atom's bonds (the etchant: HF; the surface: Si₀.₅Ge₀.₅(100)-(2×1), with one H on each dimer atom; the site: 6; the bond: to *Si (a back bond); the atom's end groups: F; the atom's bonds to the solid: 3)", "what_changes": "the proton's relay", "here": "none"}, {"series": "A molecule breaks one of a surface atom's bonds (the etchant: HF; the proton's relay: none; the surface: Si₀.₅Ge₀.₅(100)-(2×1), with one H on each dimer atom; the site: 6; the atom's end groups: F; the atom's bonds to the solid: 3; the kind of bond: one to the solid)", "what_changes": "the bond", "here": "to *Si (a back bond)"}, {"series": "A molecule breaks one of a surface atom's bonds (the etchant: HF; the proton's relay: none; the surface: Si₀.₅Ge₀.₅(100)-(2×1), with one H on each dimer atom; the site: 6; the bond: to *Si (a back bond); the atom's bonds to the solid: 3)", "what_changes": "the atom's end groups", "here": "F"}, {"series": "A molecule breaks one of a surface atom's bonds (the etchant: HF; the proton's relay: none; the atom's end groups: F; the atom's bonds to the solid: 3; the kind of bond: one to the solid)", "what_changes": "the surface and its site, and where an atom has unlike bonds the one that breaks", "here": "Si₀.₅Ge₀.₅(100)-(2×1), with one H on each dimer atom; site 6; (*GeH)(*Si)₂SiF; bond to *Si (a back bond)"}, {"series": "A molecule breaks one of a surface atom's bonds (the etchant: HF; the proton's relay: none; the surface: Si₀.₅Ge₀.₅(100)-(2×1), with one H on each dimer atom; the site: 6; the atom's end groups at first: F; the kind of bond: one to the solid; the earlier steps' gas: HF)", "what_changes": "the number of earlier steps on that atom, and where an atom has unlike bonds the one that breaks", "here": "0, (*GeH)(*Si)₂SiF, bond to *Si (a back bond)"}], "method": {"slab": "The slab was cut from the bulk crystal, with 7 atomic layers and an H-capped back. The lowest 2 layers and their H are held. For this record DFT relaxed all but the 32 held atoms of the slab's 80 (Ge₂₈Si₂₈H₂₃F), in a periodic cell of 11.07 by 11.07 Å at 90° (1.22 nm²) that is 25 Å high. The cell's sides and the held atoms' places were set beforehand, with our DFT code, another plane-wave PAW code.", "dft": "Plane-wave PAW DFT in VASP 6.6.1, with a cutoff of 500 eV, a 2×2 mesh of k-points shifted from Γ by 0.5 and 0.5 of a step, Gaussian smearing of 0.01 eV and a dipole correction. Each gas is one molecule in a box, at the same cutoff. The PAW datasets are VASP's F_GW_new, Ge_GW, H_GW and Si, whose projectors are applied in real space on slabs. Structures were converged on r²SCAN+rVV10's own forces, to 0.03 eV/Å unless a doubt says otherwise, by our optimiser, in which a learned potential only chooses the next point. Each energy is then a single point from a fresh start, with its total moment held at a whole number. Where a closed shell on a slab had orbitals that polarise easily, or a narrow gap, a start with opposed moments was tried too, and a triplet if that won, if the gap was narrow or, in r²SCAN+rVV10, if one atom had filled and empty levels close together. A molecule with a small gap was tried at other total moments. Other methods began from r²SCAN+rVV10's moments, and on a slab kept an open shell's total. The lowest state is given, and that search can miss a lower one. The values in HSE06-D3(BJ), rev-vdW-DF2 and RPBE are such single points on r²SCAN+rVV10's structures, and not those methods' own minima or saddles. RPBE has no dispersion term, so can put a state that dispersion binds, as it does a large adsorbed molecule, far too high. Short launches in RPBE start each run, seed its spins, and print the charges of r²SCAN+rVV10's orbitals, which they then hold still. Their energies and forces, of which VASP can warn, aren't used. HSE06's exact exchange is on VASP's coarser grid (PRECFOCK = Fast), which by an estimate puts about 1% of such cases off by 0.02 to 0.05 eV, or over 10% of a small value.", "search": "Paths were searched with the potential PET-MAD (PET-MAD-S 1.6, learned from r²SCAN without spin), with D3(BJ) added. From 2 choices of reacting atoms it relaxed 97 poses with the bonds half made, tried to climb from 3 of them to saddles, and drove the bonds from 10 other starts, and found 13 paths, repeats included. 3 of the lowest paths were then tried in DFT. The record gives one that runs downhill from the gas if there is one, and otherwise the lowest, preferring those without side reactions. Each saddle has a negative curvature in DFT, and was followed down on both sides. A lower path, or another reaction altogether, may exist. Any barrier between the gas and the path's start wasn't searched for in DFT. Beside those counts, a second search from 24 new starts, with another learned potential, offered DFT two further paths. The path that is given came from it. The lowest product was also sought by a second search, from new starts.", "clusters": "A value “on a cluster” is the slab's in HSE06-D3(BJ), plus the named method's less HSE06-D3(BJ)'s on H16F2Ge2Si7, which is cut from each structure around the reacting atoms, with H on its 12 cut bonds. A gas is its own cluster. Those runs are PySCF's, all-electron and scalar-relativistic (X2C), with density fitting and no counterpoise correction. The functionals are in x2c-TZVPPall with added diffuse functions, and the VV10 and rVV10 terms are evaluated on densities that were converged without them. Whatever the cluster leaves out, such as most of a molecule's binding by dispersion, stays the hybrid's. As a test of the cut, the change from r²SCAN+rVV10 to HSE06-D3(BJ) in the barrier differs by 0.00 eV between cluster and slab, or 0% of that value. In six steps of deposition, ωB97M-V's values on a cluster lay a mean 0.07 eV (6%) from its values on the whole slab in our DFT code, mostly binding more, and 0.19 eV (25%) for one adsorption.", "zero_point_terms": "They are harmonic, from the vibrations of 12 atoms at and around the reacting bonds, with all the others held. DFT's are from central differences of 0.03 Å, which soften the turning of an X–H, so that a free H₂'s or HF's reads up to about 200i cm⁻¹. "}, "known_errors": ["Where 17 saddles from the same search were set against experiments, mostly for small molecules on silicon and metals, r²SCAN+rVV10's energy from the gas was off by 0.38 eV on average (70% of their mean size), and too low in 16. Against seven measured activation energies of eliminations from silanes, halodisilanes and germanes in the gas, r²SCAN+rVV10 with zero-point terms was off by 0.18 eV on average (8%), and missed our mark on the changes between like reactions (0.28 eV off, or about 100% of their mean size). On those molecules ωB97M-V (7%) and CCSD(T) (5%) met our marks. The highest step of one atom's removal didn't predict the measured activation energies of eight whole etches of Si and SiO₂, and missed our mark. Three of those, all by halogens or their atoms, had a stage for which no path to a stable product was found, and the other five were off by 0.8 eV on average (about 80%). These checks, and any counts of repeated searches, are from calculations in our DFT code, another code. The quickest 26 of 28 steps that were searched afresh in both codes had the same sort of outcome, though in one a search found only a part of the path. Their r²SCAN+rVV10 barriers and other energies differed by a mean 0.018 eV (under 2%), and by at most 0.05 eV but for two reaction energies (0.13 and 0.28 eV), whose searches probably found different products. The other 2 weren't compared.", "In a random 44 steps with a whole barrier, a harder search from another seed moved that by a mean 0.04 eV (3%), and lowered no highest saddle by over 0.05 eV, but in two it found only a barrier 0.3 or 0.5 eV (5 or 48%) higher. Of eight with a partial or stray path, it lowered one by 1.05 eV (75% of those barriers' mean). Of 11 with no barrier, it gave a saddle in one. ", "Energies are electronic ones, extrapolated to no smearing, with no zero-point, thermal or entropy terms and no spin–orbit coupling. They hold for this slab and coverage, and the slab's size wasn't varied for this case."], "doubts": ["The alloy is one random arrangement, with each layer half Ge and every dimer Si–Ge, whereas Ge gathers at a real face."], "reacting_bonds": {"mechanism_searched": "The reacting Si atom gains F, and the Si atom from which it parts gains H.", "site_and_mechanism": "directly", "bonds_to_form": ["Si55–F81", "Si48–H82"], "bonds_to_break": ["F81–H82", "Si55–Si48"]}, "outcome": "One saddle was found on the path.", "values": [{"quantity": "barrier", "definition": "The energy of the saddle less that of the path's start.", "eV": {"r²SCAN+rVV10": 1.53, "HSE06-D3(BJ)": 1.71, "rev-vdW-DF2": 1.46, "RPBE": 1.56, "ωB97M-V on a cluster": 1.77}, "agreement": "The slab's 3 methods with dispersion span 0.25 eV, or 16% of r²SCAN+rVV10's value.", "zero_point_term_to_add_eV": {"r²SCAN+rVV10": -0.15}}, {"quantity": "saddle's energy from the gas", "definition": "The energy of the saddle less that of the reactants apart. It's negative where the saddle lies below the gas's level.", "eV": {"r²SCAN+rVV10": 1.14, "HSE06-D3(BJ)": 1.37, "rev-vdW-DF2": 1.11, "RPBE": 1.49, "ωB97M-V on a cluster": 1.41}, "agreement": "The slab's 3 methods with dispersion agree on the sign, and span 0.26 eV, or 23% of r²SCAN+rVV10's value. RPBE, without dispersion, has the same sign as r²SCAN+rVV10.", "zero_point_term_to_add_eV": {"r²SCAN+rVV10": -0.08}}, {"quantity": "reverse barrier", "definition": "The energy of the saddle less that of the path's end.", "eV": {"r²SCAN+rVV10": 2.11, "HSE06-D3(BJ)": 2.12, "rev-vdW-DF2": 1.95, "RPBE": 1.97, "ωB97M-V on a cluster": 2.39}, "agreement": "The slab's 3 methods with dispersion span 0.17 eV, or 8% of r²SCAN+rVV10's value.", "zero_point_term_to_add_eV": {"r²SCAN+rVV10": -0.11}}, {"quantity": "adsorption energy", "definition": "The energy of the path's start less that of the reactants apart. It's negative where the gas binds, before it reacts. Only places near the reacting sites were searched.", "eV": {"r²SCAN+rVV10": -0.4, "HSE06-D3(BJ)": -0.34, "rev-vdW-DF2": -0.35, "RPBE": -0.06, "ωB97M-V on a cluster": -0.36}, "agreement": "The slab's 3 methods with dispersion agree on the sign, and span 0.06 eV, or 15% of r²SCAN+rVV10's value. RPBE, without dispersion, has the same sign as r²SCAN+rVV10.", "zero_point_term_to_add_eV": {"r²SCAN+rVV10": 0.07}}, {"quantity": "reaction energy", "definition": "The energy of the path's end less that of the reactants apart. It's negative where the step releases energy. The product is the minimum in which this path ends, and may not be the lowest.", "eV": {"r²SCAN+rVV10": -0.98, "HSE06-D3(BJ)": -0.75, "rev-vdW-DF2": -0.84, "RPBE": -0.47, "ωB97M-V on a cluster": -0.98}, "agreement": "The slab's 3 methods with dispersion agree on the sign, and span 0.23 eV, or 23% of r²SCAN+rVV10's value. RPBE, without dispersion, has the same sign as r²SCAN+rVV10.", "zero_point_term_to_add_eV": {"r²SCAN+rVV10": 0.03}}], "rate_constants": {"about": "log₁₀ of rates in s⁻¹ over one saddle at one site, by harmonic transition-state theory. Each takes its method's energies, and r²SCAN+rVV10's quantum vibrations of the atoms that the zero-point terms cover, with those under 50 cm⁻¹ raised to that. The spread is that of the methods with dispersion. It isn't the whole error, since tunnelling, other paths, anharmonic motion and the other atoms' entropy are left out. None is given where a barrier is too low for the theory, or from a molecule that the method binds by under 3kT. They haven't been checked against measurements, and aren't rates of growth or etching.", "tables": [{"of": "From the gas over the saddle. It's for a free site and an ideal gas at 1 Torr, and holds while adsorbed molecules mostly desorb again. None is given where they would mostly fill the site.", "rates": [{"celsius": 25, "log10_per_second": {"r²SCAN+rVV10": -14.6, "HSE06-D3(BJ)": -18.6, "rev-vdW-DF2": -14.2, "RPBE": -20.7, "ωB97M-V on a cluster": -19.3}, "spread_in_decades": 5.1}, {"celsius": 250, "log10_per_second": {"r²SCAN+rVV10": -7.0, "HSE06-D3(BJ)": -9.3, "rev-vdW-DF2": -6.8, "RPBE": -10.5, "ωB97M-V on a cluster": -9.7}, "spread_in_decades": 2.9}, {"celsius": 600, "log10_per_second": {"r²SCAN+rVV10": -2.9, "HSE06-D3(BJ)": -4.2, "rev-vdW-DF2": -2.7, "RPBE": -4.9, "ωB97M-V on a cluster": -4.5}, "spread_in_decades": 1.8}]}, {"of": "From the path's start over the saddle. The molecule can desorb instead, so this doesn't rank gases by how readily they react.", "rates": [{"celsius": 25, "log10_per_second": {"r²SCAN+rVV10": -11.0, "HSE06-D3(BJ)": -14.1, "rev-vdW-DF2": -9.9, "RPBE": null, "ωB97M-V on a cluster": -15.2}, "spread_in_decades": 5.3}, {"celsius": 250, "log10_per_second": {"r²SCAN+rVV10": -1.0, "HSE06-D3(BJ)": -2.7, "rev-vdW-DF2": -0.3, "RPBE": null, "ωB97M-V on a cluster": -3.3}, "spread_in_decades": 3.0}, {"celsius": 600, "log10_per_second": {"r²SCAN+rVV10": 4.4, "HSE06-D3(BJ)": 3.4, "rev-vdW-DF2": 4.8, "RPBE": null, "ωB97M-V on a cluster": 3.0}, "spread_in_decades": 1.8}]}, {"of": "Backwards from the path's end over the saddle.", "rates": [{"celsius": 25, "log10_per_second": {"r²SCAN+rVV10": -21.1, "HSE06-D3(BJ)": -21.2, "rev-vdW-DF2": -18.4, "RPBE": -18.6, "ωB97M-V on a cluster": -25.8}, "spread_in_decades": 7.4}, {"celsius": 250, "log10_per_second": {"r²SCAN+rVV10": -6.3, "HSE06-D3(BJ)": -6.3, "rev-vdW-DF2": -4.7, "RPBE": -4.8, "ωB97M-V on a cluster": -9.0}, "spread_in_decades": 4.3}, {"celsius": 600, "log10_per_second": {"r²SCAN+rVV10": 1.7, "HSE06-D3(BJ)": 1.6, "rev-vdW-DF2": 2.6, "RPBE": 2.5, "ωB97M-V on a cluster": 0.1}, "spread_in_decades": 2.5}]}]}, "notes": ["A separate search over sites and conformers found no product of this equation alone that lies more than 0.05 eV below this path's."], "states": {"about": "All of these are r²SCAN+rVV10's, unless a key names another method. An atom's number is its place in the cell, and a bonded neighbour is any atom within about 1.3 times the sum of the covalent radii, which at a saddle can be a mere contact. Energies count from the surface before the step, with any arriving gas far away. An imaginary wavenumber is from DFT's curvature along a direction that the optimiser's model gave, so its size is roughly a lower limit. Stiff vibrations are the harmonic ones above 1300 cm⁻¹, of the atoms around the reacting bonds alone. A slab's gap and edges are those of the whole thin slab at its k-points, surface states and underside included, so they aren't the material's own. Those points omit Γ, so they can overstate even the slab's gap, and serve only to compare states. Where a molecule has no bound empty level, its LUMO is a state of its box. The dipole is the whole cell's, and is positive where its positive end is on top. Bader's charges are left out where their basins were doubtful, and on a slab with covalent bonds between like atoms, where their signs can mislead. Hirshfeld's are on another scale, and are usually several times smaller. ", "in_order": [{"state": "the surface before the step", "is": "a minimum", "lengths_Å": {"Si55–Si48": 2.36}, "stiff_vibrations_per_cm": [2085, 2093], "bonded_neighbours_Å": {"Si48": "Si35 2.36, Si55 2.36, Si40 2.39, Ge56 2.41", "Si55": "F80 1.62, Si47 2.35, Si48 2.36, Ge54 2.46"}, "hirshfeld_charges_e": {"Si48": -0.01, "Si55": 0.18}, "gap_eV": {"r²SCAN+rVV10": 1.61, "HSE06-D3(BJ)": 2.0}, "band_edges_from_the_vacuum_eV": {"r²SCAN+rVV10": {"highest_filled": -5.23, "lowest_empty": -3.62}, "HSE06-D3(BJ)": {"highest_filled": -5.46, "lowest_empty": -3.45}}, "dipole_e_Å": -0.11}, {"state": "the arriving gas", "is": "a molecule of HF", "lengths_Å": {"F81–H82": 0.92}, "stiff_vibrations_per_cm": [4055], "bonded_neighbours_Å": {"F81": "H82 0.92", "H82": "F81 0.92"}, "hirshfeld_charges_e": {"F81": -0.22, "H82": 0.22}, "homo_lumo_gap_eV": {"r²SCAN+rVV10": 9.72, "HSE06-D3(BJ)": 10.73}}, {"state": "the path's start", "is": "a minimum", "energy_eV": -0.4, "lengths_Å": {"Si55–F81": 3.49, "Si48–H82": 3.25, "F81–H82": 0.94, "Si55–Si48": 2.35}, "stiff_vibrations_per_cm": [2083, 2104, 3725], "bonded_neighbours_Å": {"Si48": "Si55 2.35, Si35 2.36, Si40 2.39, Ge56 2.41", "Si55": "F80 1.65, Si47 2.35, Si48 2.35, Ge54 2.46", "F81": "H82 0.94", "H82": "F81 0.94"}, "hirshfeld_charges_e": {"Si48": 0.0, "Si55": 0.17, "F81": -0.19, "H82": 0.15}, "gap_eV": {"r²SCAN+rVV10": 1.59, "HSE06-D3(BJ)": 1.98}, "dipole_e_Å": -0.08}, {"state": "the saddle", "is": "a saddle", "energy_eV": 1.14, "lengths_Å": {"Si55–F81": 1.95, "Si48–H82": 1.79, "F81–H82": 1.17, "Si55–Si48": 2.73}, "angles_deg": {"H82–F81–Si55": 70, "Si48–Si55–F81": 76, "F81–H82–Si48": 169, "Si55–Si48–H82": 44}, "imaginary_wavenumber_per_cm": 873, "stiff_vibrations_per_cm": [1346, 2084, 2091], "bonded_neighbours_Å": {"Si48": "H82 1.79, Si35 2.35, Si40 2.41, Si55 2.73, Ge56 2.40", "Si55": "F80 1.62, F81 1.95, Si47 2.34, Si48 2.73, Ge54 2.50", "F81": "H82 1.17, Si55 1.95", "H82": "F81 1.17, Si48 1.79"}, "hirshfeld_charges_e": {"Si48": 0.0, "Si55": 0.25, "F81": -0.14, "H82": 0.04}, "gap_eV": {"r²SCAN+rVV10": 1.68, "HSE06-D3(BJ)": 2.07}, "dipole_e_Å": -0.2}, {"state": "the path's end", "is": "a minimum", "energy_eV": -0.98, "lengths_Å": {"Si55–F81": 1.6, "Si48–H82": 1.49, "F81–H82": 2.32, "Si55–Si48": 3.6}, "stiff_vibrations_per_cm": [2078, 2108, 2133], "bonded_neighbours_Å": {"Si48": "H82 1.49, Si35 2.34, Si40 2.36, Ge56 2.40", "Si55": "F81 1.60, F80 1.61, Si47 2.40, Ge54 2.43", "F81": "Si55 1.60", "H82": "Si48 1.49"}, "hirshfeld_charges_e": {"Si48": 0.06, "Si55": 0.33, "F81": -0.19, "H82": -0.09}, "gap_eV": {"r²SCAN+rVV10": 1.75, "HSE06-D3(BJ)": 2.15}, "dipole_e_Å": -0.2}]}, "structures": {"about": "Positions in Å of the reacting groups and the atoms that hold them, with the vacuum along +z. The minima and saddles are r²SCAN+rVV10's. The slab is periodic in its plane, so two bonded atoms may be printed a cell apart.", "the path's start": "Si35 2.77 -0.02 12.36; Si40 0.04 2.77 12.59; Si47 -1.31 -1.46 13.92; Si48 1.47 1.30 13.82; Ge54 2.28 -2.21 15.13; Si55 0.53 -0.49 15.02; Ge56 3.27 2.17 15.17; F80 0.15 0.01 16.54; F81 -0.09 2.62 16.48; H82 -0.03 1.70 16.68", "the saddle": "Si35 2.74 -0.05 12.39; Si40 0.06 2.79 12.57; Si47 -1.32 -1.51 13.90; Si48 1.48 1.31 13.84; Ge54 2.31 -2.19 15.14; Si55 0.33 -0.67 15.32; Ge56 3.29 2.19 15.16; F80 0.09 -1.12 16.86; F81 -0.63 0.95 15.86; H82 0.14 1.20 15.01", "the path's end": "Si35 2.76 -0.02 12.34; Si40 0.04 2.83 12.50; Si47 -1.30 -1.52 14.08; Si48 1.49 1.40 13.69; Ge54 2.40 -2.36 15.21; Si55 0.33 -1.26 15.82; Ge56 3.22 2.17 15.16; F80 -0.16 -2.28 16.97; F81 0.44 0.10 16.66; H82 0.51 0.50 14.37"}, "run_times": ["search for the step's paths with the learned potential PET-MAD and D3(BJ) (82 atoms): 613 s on 16 vCPUs (AMD EPYC).", "starts for a second search with the learned potential PET-MAD and D3(BJ) (82 atoms): 254 s on 8 vCPUs (AMD EPYC).", "searches for saddles and their ends with a learned potential, and not DFT (82 atoms): 23 s on one shared H100.", "single points on a second search's paths with the learned potential PET-MAD and D3(BJ) (82 atoms): 48 s on 4 vCPUs (AMD EPYC).", "search for the lowest product with the learned potential PET-MAD and D3(BJ) (82 atoms): 218 s on 16 vCPUs (AMD EPYC).", "first guesses at the step's saddles with the learned potential PET-MAD and D3(BJ) (82 atoms): 230 s on 16 vCPUs (AMD EPYC).", "relaxations with a learned potential, and not DFT (82 atoms): 29 s on one shared H100.", "checks of the proposed structures with the learned potential PET-MAD and D3(BJ) (82 atoms): 29 s on 8 vCPUs (AMD EPYC).", "single points of a molecule or a capped cluster in HSE06-D3(BJ), ωB97M-V, r²SCAN+rVV10, in a triple-zeta basis, in PySCF, 4 runs (25 to 27 atoms): 249 to 302 s each on 16 vCPUs (AMD EPYC).", "single points of a molecule or a capped cluster in HSE06-D3(BJ), ωB97M-V, r²SCAN+rVV10, in a triple-zeta basis, in PySCF (2 atoms): 10 s on 8 vCPUs (AMD EPYC)."]}